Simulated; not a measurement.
{"formula": "YAuGe", "space_group": "P6_3mc", "property": "sound speeds, the Debye temperature, and rough estimates of the thermal conductivity", "method": {"name": "Christoffel's equation for sound, starting from the crystal as relaxed in vdW-DF-cx", "program": "VASP 6.6.1", "run_in": "vdW-DF-cx", "by_quantity": ["Debye temperature, longitudinal speed of sound, transverse speed of sound: vdW-DF-cx, from the elastic constants"], "in_general": "The elastic constants, from strained cells in the ground state's own method, give the speeds and the Debye temperature. Cahill's model gives the conductivity of a glass, and Slack's formula a rough one for the crystal, with no scattering calculated and the anharmonicity guessed from Poisson's ratio. In our test on 51 measured crystals, with r²SCAN's elastic constants, Slack's was typically off by a factor of 2.6, either way. The ground state's own program gives the stresses. Our own scripts fit the elastic constants to them, and apply the published formulas.", "as_run": ["These runs relaxed the crystal again, and strained it, with the PAW file Y_sv."]}, "values": {"longitudinal_sound_speed_of_a_polycrystal_in_km/s": 4.22, "shear_sound_speed_of_a_polycrystal_in_km/s": 2.32, "Debye_mean_of_the_sound_speeds_in_km/s": 2.58, "highest_sound_speed_in_any_direction_in_km/s": 4.42, "lowest_sound_speed_in_any_direction_in_km/s": 2.17, "acoustic_impedance_of_a_polycrystal_in_MRayl": 41.1, "Debye_temperature_from_the_elastic_constants_in_K": 281, "least_lattice_thermal_conductivity_at_300_K_by_Cahill's_model_in_W/(m_K)": 0.62, "lattice_thermal_conductivity_at_300_K_by_Slack's_formula_in_W/(m_K)": null}, "structure": {"cell": {"a": 4.422, "c": 7.228}, "sites": [["Y", "2a", 0, 0, 0], ["Au", "2b", "1/3", "2/3", 0.2152], ["Ge", "2b", "1/3", "2/3", 0.7918]], "relaxed_in": "vdW-DF-cx", "starting_structure": "a measured one from the Crystallography Open Database"}, "notes_on_the_results": {"notes": ["Sound, from the elastic constants by VASP's vdW-DF-cx: in a polycrystal 4.22 km/s lengthwise and 2.32 in shear, from a bulk modulus of 104 GPa, a shear modulus of 52.3 GPa and a density of 9.74 g/cm³. Its acoustic impedance is 41.1 MRayl.", "The three waves' speeds in km/s are 4.42, 2.53 and 2.17 along a; 3.66, 2.53 and 2.53 along c. Over all directions they range from 2.17 to 4.42.", "Debye temperature: 281 K, from a mean speed of 2.58 km/s, which is over the single crystal's directions and weights the slowest waves most.", "Cahill's model gives 0.62 W/(m K) at 300 K for the conductivity that its lattice would have as a glass, which is roughly the least that it could have.", "In vdW-DF-cx it is a metal, whose electrons carry and scatter heat, so Slack's estimate is left out.", "These runs relaxed the crystal again, and strained it, with the PAW file Y_sv. The structure given here is from a relaxation with Y_sv_GW, and its volume is 0.2% larger than theirs."]}, "run_times": {"this_calculation": ["VASP, vdW-DF-cx single point for the elastic constants, 4 runs (6 atoms): from 38 s (48 k-points, spin-polarised, light settings) to 2.0 min (486 k-points) on 16 vCPUs, summing to 4.4 min.", "VASP, vdW-DF-cx relaxation for the elastic constants (6 atoms, 196 k-points, 4 steps): 3.5 min on 16 vCPUs (AMD EPYC).", "The learned potential PET-OMat, finite-difference Hessian to precondition DFT's relaxation for the elastic constants, 4 runs (6 atoms): 17 to 19 s each on 4 vCPUs (AMD EPYC), summing to 73 s.", "VASP, vdW-DF-cx relaxation in a fixed cell for the elastic constants, 4 runs (6 atoms, 2,250 k-points): from 5.7 min to 62 min (both of those: 3 steps) on 16 vCPUs, summing to 99 min.", "Together these used 29 vCPU-hours."]}}